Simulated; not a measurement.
{"formula": "Sr3RhIn3Sn2", "space_group": "P-62m", "property": "electric field gradients and quadrupole couplings", "method": {"name": "r²SCAN", "program": "dft", "known_error": "In our tests on 74 crystals, 83 quadrupole couplings of various elements lay typically 10% from the measured ones, and within 25% four times in five, though small ones can be far off."}, "notes": ["The gradients are for atoms at rest. Vzz is the tensor's principal value of largest size. A coupling is the size of eQVzz/h, for the isotope's tabulated quadrupole moment Q (Stone, IAEA, INDC(NDS)-0833, 2021).", "Spin–orbit coupling is left out, which can move the gradients at and beside In and Sn. In our tests it moved some heavy elements' by next to nothing, and Bi's in Bi₂Se₃ by over half."], "caution": "Some of these results are doubtful; see the notes after them.", "structure": {"cell": {"a": 7.746, "c": 4.785}, "sites": [["Sr", "3f", 0.4001, 0, 0], ["Rh", "1a", 0, 0, 0], ["In", "3g", 0.7733, 0, 0.5], ["Sn", "2d", "1/3", "2/3", 0.5]], "relaxed_in": "r²SCAN", "starting_structure": "a calculated one from the Alexandria database"}, "values": {"sites": {"Sr": {"Vzz_1e21_V_per_m2": -1.93, "asymmetry": 0.65, "isotope": "87Sr", "quadrupole_coupling_size_MHz": 14.2, "highest_NQR_line_MHz": 2.29}, "Rh": {"Vzz_1e21_V_per_m2": -3.75, "asymmetry": 0.0}, "In": {"Vzz_1e21_V_per_m2": -9.06, "asymmetry": 0.08, "Vzz_axis": "along c", "isotope": "115In", "quadrupole_coupling_size_MHz": 169, "highest_NQR_line_MHz": 28.2}, "Sn": {"Vzz_1e21_V_per_m2": -26.6, "asymmetry": 0.0}}}, "ground_state": {"method": "r²SCAN", "program": "dft", "energy_above_hull_meV_per_atom": 69, "magnetic_order": "none"}, "notes_on_the_results": {"notes": ["By Löwdin's projections, In's p orbital along the axis of Vzz holds 0.79 electrons, and the two across it 0.63 each on average. These counts move charge from anions to cations, so they compare only between sites with like neighbours, and to about 0.03 electron. In our tests an imbalance of under 0.2 electron followed the gradient poorly.", "At Sr, Rh and Sn, a coarser mesh of k-points may change the gradient by up to a quarter, or by 0.04 × 10²¹ V/m² where it is small."]}, "run_times": {"this_property": ["r²SCAN single point with electric field gradients (9 atoms, 2,057 k-points): 23 s on 16 vCPUs (AMD EPYC).", "r²SCAN single point with electric field gradients (9 atoms, 1,053 k-points): 47 s on 4 vCPUs (AMD EPYC).", "r²SCAN single point (9 atoms, 539 k-points): 42 s on 4 vCPUs (AMD EPYC).", "Together these used 12 vCPU-minutes."]}}